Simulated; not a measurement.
{"material": "amorphous Si₀.₆La₀.₄O₁.₃₁N₀.₃₃ on Si", "family": "amorphous insulators on silicon, germanium and other cubic channels", "design": {"channel": "Si", "host": "Si", "guest": "La", "share": 0.4, "nitrogen": 0.2}, "what": "one cell of amorphous Si₀.₆La₀.₄O₁.₃₁N₀.₃₃", "formula": "La16N12O54Si24", "method": "Quenched from the melt with the learned potential PET-MAD, which also gave the vibrations, and relaxed with its cell in r²SCAN (our DFT code). The gap with vibrations is from one snapshot, so its difference from the gap at rest is noisy. A gap is at Γ. It passes over one filled level for every 20 anions, and up to as many empty ones that are spread over fewer than ten atoms. The optical permittivity is from r²SCAN in VASP.", "check_against_measurements": {"summary": "This method failed its check, against internal photoemission from one group on 12 channels and photoemission from seven groups on silicon. Between channels, a change in the insulator's conduction edge over the channel's valence edge was 0.68 eV off (root mean square), where 0.5 was allowed and predicting no change gives 0.70. A change of insulator was 0.69 eV off for electrons, against 0.64, and 0.87 for holes, against 0.92. Without silica, both were about twice as far off as predicting no change. Against internal photoemission, the conduction edges of insulators other than silica lay 0.5 eV too low on silicon, on average, and 0.5 eV too high on germanium. Barriers for holes were 0.7 eV too high on average, and Al₂O₃'s and HfO₂'s on silicon 0.9 to 2.3 eV too high. Nine of the alloy channels weren't compared, SiGe among them. The channel's gap, which the barrier for electrons subtracts, is unchecked, as are the density, the permittivity and the bonds.", "properties": {}}, "caveats": ["By our own rule, a cell is partly crystallised if its cations' strongest Bragg peak is over half a perfect crystal's. Glassy ones have 0.15 to 0.4 of it, and some lie between.", "The hybrid's gaps of these glasses can miss those of real films by about 2 eV either way. Silica's is 9.9 eV against a measured 8.9 (Afanas'ev and Stesmans, 2000)."], "quench_ps": 14.4, "partly_crystallised": false, "density_g_cm3": 4.3, "optical_permittivity_zz": 3.412, "gap_ev": {"r2scan": 4.175, "hse06": 5.206, "dielectric_dependent_pbe0": 6.33, "dielectric_dependent_pbe0_with_vibrations": 5.817}, "cations": {"La": {"anions_around": 7.125, "median_bond_angstrom": 2.53}, "Si": {"anions_around": 4.0, "median_bond_angstrom": 1.65}}, "largest_force_left_ev_angstrom": 0.06, "structure_from_learned_potential": {"lattice_angstrom": [[11.495, 0.0, 0.0], [0.0, 11.495, 0.0], [0.0, 0.0, 11.495]], "sites_fractional": [["O", 0.4513, 0.1822, 0.4505], ["La", 0.3943, 0.9181, 0.7448], ["Si", 0.8106, 0.2019, 0.5256], ["Si", 0.9394, 0.842, 0.5924], ["La", 0.7535, 0.4218, 0.7537], ["La", 0.1269, 0.6642, 0.0548], ["O", 0.6988, 0.3317, 0.9355], ["O", 0.2162, 0.3665, 0.4128], ["O", 0.8282, 0.4974, 0.9849], ["O", 0.5544, 0.4163, 0.6561], ["O", 0.9093, 0.1745, 0.6243], ["O", 0.0936, 0.8461, 0.9065], ["Si", 0.8082, 0.6331, 0.9586], ["Si", 0.0062, 0.763, 0.8307], ["O", 0.0939, 0.1444, 0.7626], ["Si", 0.7401, 0.0799, 0.839], ["La", 0.6219, 0.8955, 0.0225], ["Si", 0.688, 0.7076, 0.2004], ["La", 0.1821, 0.0442, 0.5037], ["La", 0.2181, 0.687, 0.6156], ["O", 0.1876, 0.2853, 0.619], ["O", 0.2854, 0.8816, 0.6045], ["O", 0.9979, 0.8471, 0.161], ["N", 0.6277, 0.9067, 0.4032], ["N", 0.2514, 0.2831, 0.1976], ["La", 0.9283, 0.332, 0.0475], ["Si", 0.672, 0.9711, 0.5286], ["N", 0.8809, 0.1168, 0.8621], ["O", 0.5764, 0.9515, 0.6312], ["Si", 0.9538, 0.4912, 0.2698], ["N", 0.088, 0.4961, 0.5803], ["O", 0.7426, 0.6215, 0.8321], ["Si", 0.2185, 0.203, 0.7287], ["O", 0.9516, 0.3282, 0.7949], ["O", 0.3497, 0.3915, 0.012], ["Si", 0.8733, 0.8919, 0.2132], ["N", 0.7997, 0.7787, 0.2853], ["Si", 0.2051, 0.4142, 0.5474], ["Si", 0.3626, 0.2759, 0.9352], ["O", 0.6556, 0.1046, 0.9598], ["O", 0.0323, 0.9384, 0.5492], ["O", 0.1807, 0.9262, 0.346], ["N", 0.9169, 0.8244, 0.7359], ["Si", 0.2317, 0.1564, 0.1136], ["Si", 0.9655, 0.5675, 0.5423], ["O", 0.4944, 0.6296, 0.6897], ["O", 0.864, 0.2012, 0.397], ["O", 0.3278, 0.7167, 0.8113], ["O", 0.9114, 0.1742, 0.1707], ["Si", 0.6047, 0.235, 0.9693], ["O", 0.8479, 0.5334, 0.6135], ["O", 0.9274, 0.5257, 0.4061], ["O", 0.9102, 0.9931, 0.3085], ["O", 0.3195, 0.1132, 0.6975], ["O", 0.2859, 0.0474, 0.1887], ["O", 0.9301, 0.7054, 0.9423], ["O", 0.534, 0.7888, 0.8475], ["La", 0.4643, 0.1955, 0.265], ["O", 0.5527, 0.0204, 0.2], ["La", 0.0719, 0.7557, 0.3441], ["Si", 0.5391, 0.9082, 0.2851], ["O", 0.5, 0.5401, 0.4709], ["O", 0.0493, 0.3864, 0.2546], ["O", 0.8353, 0.4388, 0.219], ["Si", 0.4625, 0.5131, 0.6051], ["N", 0.562, 0.787, 0.2059], ["O", 0.2454, 0.6763, 0.4132], ["O", 0.7017, 0.108, 0.5202], ["O", 0.3365, 0.1629, 0.0141], ["O", 0.4424, 0.4259, 0.221], ["O", 0.112, 0.1438, 0.0482], ["La", 0.4014, 0.6359, 0.3058], ["Si", 0.7377, 0.8029, 0.4201], ["Si", 0.2805, 0.9158, 0.2493], ["Si", 0.459, 0.6664, 0.8286], ["O", 0.2642, 0.2889, 0.8333], ["N", 0.991, 0.7135, 0.5335], ["O", 0.7407, 0.32, 0.5527], ["O", 0.2611, 0.5404, 0.1662], ["N", 0.087, 0.1669, 0.3425], ["N", 0.7988, 0.8826, 0.535], ["O", 0.6977, 0.6842, 0.4816], ["O", 0.6432, 0.5816, 0.2518], ["O", 0.0106, 0.6048, 0.2097], ["La", 0.6089, 0.4837, 0.067], ["La", 0.1156, 0.4572, 0.8036], ["La", 0.5274, 0.2143, 0.6235], ["Si", 0.9469, 0.1346, 0.3002], ["N", 0.7196, 0.6936, 0.0581], ["O", 0.681, 0.1678, 0.7473], ["O", 0.8038, 0.9416, 0.102], ["O", 0.7178, 0.9412, 0.8364], ["N", 0.3185, 0.4816, 0.6138], ["O", 0.4898, 0.2535, 0.8793], ["La", 0.7068, 0.4924, 0.4283], ["La", 0.7035, 0.7725, 0.7106], ["O", 0.4931, 0.5707, 0.9226], ["O", 0.4012, 0.9065, 0.3257], ["La", 0.9869, 0.993, 0.9974], ["Si", 0.9542, 0.1894, 0.7595], ["Si", 0.3196, 0.4149, 0.151], ["Si", 0.1446, 0.2963, 0.3099], ["O", 0.2612, 0.8017, 0.1714], ["O", 0.0788, 0.4695, 0.9897], ["O", 0.0868, 0.6533, 0.7894], ["O", 0.5646, 0.27, 0.0975]]}, "structure_after_r2scan": {"lattice_angstrom": [[11.281, 0.067, -0.27], [0.067, 11.591, -0.056], [-0.27, -0.056, 11.61]], "sites_fractional": [["O", 0.4705, 0.1948, 0.4412], ["La", 0.4033, 0.9178, 0.7394], ["Si", 0.8107, 0.1998, 0.5212], ["Si", 0.9353, 0.8327, 0.5898], ["La", 0.7554, 0.4193, 0.7554], ["La", 0.1137, 0.6632, 0.069], ["O", 0.7126, 0.329, 0.9388], ["O", 0.2104, 0.3706, 0.4201], ["O", 0.829, 0.5032, 0.9845], ["O", 0.5564, 0.4119, 0.6634], ["O", 0.9161, 0.1711, 0.6194], ["O", 0.0862, 0.8509, 0.9181], ["Si", 0.8013, 0.6365, 0.957], ["Si", 0.0026, 0.7652, 0.8375], ["O", 0.1052, 0.1374, 0.7532], ["Si", 0.7486, 0.0786, 0.8349], ["La", 0.6288, 0.8992, 0.0133], ["Si", 0.6763, 0.7124, 0.1945], ["La", 0.1692, 0.0454, 0.5131], ["La", 0.215, 0.6839, 0.6259], ["O", 0.1942, 0.2854, 0.6224], ["O", 0.2784, 0.8809, 0.6074], ["O", 0.0012, 0.8377, 0.1706], ["N", 0.6164, 0.9099, 0.3953], ["N", 0.2494, 0.2801, 0.206], ["La", 0.9329, 0.3334, 0.0465], ["Si", 0.667, 0.9706, 0.5218], ["N", 0.8955, 0.1034, 0.8548], ["O", 0.5718, 0.9543, 0.621], ["Si", 0.9469, 0.4889, 0.2748], ["N", 0.0841, 0.4924, 0.5928], ["O", 0.7393, 0.622, 0.8272], ["Si", 0.2283, 0.2024, 0.7295], ["O", 0.9586, 0.32, 0.7957], ["O", 0.3507, 0.3866, 0.023], ["Si", 0.8741, 0.8881, 0.2125], ["N", 0.7913, 0.7839, 0.2807], ["Si", 0.2033, 0.414, 0.5549], ["Si", 0.3687, 0.271, 0.948], ["O", 0.6758, 0.1052, 0.9594], ["O", 0.0283, 0.9223, 0.5386], ["O", 0.1884, 0.9348, 0.3524], ["N", 0.9164, 0.8195, 0.7312], ["Si", 0.2187, 0.1675, 0.1069], ["Si", 0.9592, 0.5613, 0.5453], ["O", 0.5008, 0.628, 0.6897], ["O", 0.8555, 0.1963, 0.3913], ["O", 0.333, 0.7188, 0.8047], ["O", 0.9172, 0.1686, 0.167], ["Si", 0.6216, 0.2329, 0.976], ["O", 0.8381, 0.5334, 0.6112], ["O", 0.921, 0.5106, 0.4114], ["O", 0.9123, 0.992, 0.3053], ["O", 0.332, 0.1151, 0.6957], ["O", 0.2159, 0.0325, 0.1513], ["O", 0.9213, 0.713, 0.9442], ["O", 0.5424, 0.7848, 0.846], ["La", 0.481, 0.1932, 0.2581], ["O", 0.5794, 0.0252, 0.1845], ["La", 0.077, 0.7631, 0.3581], ["Si", 0.5388, 0.9206, 0.2659], ["O", 0.4977, 0.5329, 0.477], ["O", 0.0425, 0.3826, 0.2546], ["O", 0.8251, 0.4421, 0.2153], ["Si", 0.4637, 0.5101, 0.61], ["N", 0.5491, 0.7945, 0.1949], ["O", 0.2516, 0.6769, 0.4242], ["O", 0.7037, 0.1045, 0.5214], ["O", 0.3406, 0.1624, 0.0303], ["O", 0.4499, 0.4169, 0.2305], ["O", 0.1053, 0.188, 0.0232], ["La", 0.401, 0.6348, 0.3105], ["Si", 0.7283, 0.8037, 0.4126], ["Si", 0.2645, 0.9264, 0.2395], ["Si", 0.4656, 0.6642, 0.827], ["O", 0.271, 0.2827, 0.84], ["N", 0.9853, 0.7043, 0.5328], ["O", 0.7403, 0.3177, 0.548], ["O", 0.2621, 0.535, 0.1751], ["N", 0.0855, 0.169, 0.3504], ["N", 0.7925, 0.8777, 0.5307], ["O", 0.6862, 0.6856, 0.4681], ["O", 0.6323, 0.5898, 0.2484], ["O", 0.0073, 0.6033, 0.2271], ["La", 0.6185, 0.4815, 0.0706], ["La", 0.1219, 0.4573, 0.8134], ["La", 0.529, 0.212, 0.6211], ["Si", 0.9449, 0.1332, 0.2995], ["N", 0.7119, 0.6934, 0.056], ["O", 0.6887, 0.1732, 0.7482], ["O", 0.8138, 0.9385, 0.0944], ["O", 0.7109, 0.9444, 0.8259], ["N", 0.3182, 0.4837, 0.6216], ["O", 0.4956, 0.2463, 0.8937], ["La", 0.6997, 0.4909, 0.4269], ["La", 0.7021, 0.7698, 0.7026], ["O", 0.4942, 0.5659, 0.9194], ["O", 0.3989, 0.9628, 0.2843], ["La", 0.9992, 0.0035, 0.0151], ["Si", 0.9625, 0.1825, 0.7571], ["Si", 0.3219, 0.4096, 0.1612], ["Si", 0.1429, 0.2957, 0.3158], ["O", 0.255, 0.797, 0.1881], ["O", 0.0791, 0.4742, 0.9936], ["O", 0.0867, 0.654, 0.8055], ["O", 0.5871, 0.2699, 0.1031]]}, "run_times": ["r²SCAN and HSE06 on the channel's crystal in our DFT code (8 atoms): 26 s on 16 vCPUs (Intel Xeon).", "melt, quench and vibrations of the glass with PET-MAD, 6 runs (106 atoms): 914 to 2,128 s each on 4 vCPUs (AMD EPYC, Intel Xeon).", "r²SCAN relaxation of the glass in our DFT code, 6 runs (106 atoms): 327 to 614 s each on 16 vCPUs (AMD EPYC, Intel Xeon).", "levels of the glass in our DFT code, once with HSE06 and twice with dielectric-dependent PBE0, 6 runs (106 atoms): 244 to 851 s each on 16 vCPUs (AMD EPYC, Intel Xeon).", "melt and quench of the insulator on the channel with PET-MAD, 10 runs (221 atoms): 563 to 2,704 s each on 16 vCPUs (AMD EPYC, Intel Xeon).", "r²SCAN relaxation of the stack in our DFT code, 10 runs (221 atoms): 109 to 311 s each on 16 vCPUs (AMD EPYC, Intel Xeon)."]}